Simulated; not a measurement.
{"formula": "CaPd2P2", "space_group": "P4/mmm", "property": "plasma frequency and Fermi velocity", "method": {"name": "r²SCAN", "program": "The DFT code and BoltzTraP2 26.3.1", "known_error": "In our tests on 28 metals, its plasma frequencies missed the measured ones by 13% in the median and were mostly too high, most of all in the magnets Fe and FeSn, at 1.7 and 2.6 times the measured."}, "notes": ["BoltzTraP2 interpolated the bands from 225 irreducible k-points. The sums over the Fermi surface are at 300 K, without spin–orbit coupling. The plasma frequency is Drude's, unscreened. All electrons are taken to have one mean free path λ, which isn't calculated. Correlations that make electrons heavier are left out."], "caution": "The crystal's structure or ground state is in some doubt; see the notes after the results.", "values": {"plasma_frequency_eV": 4.68, "rms_fermi_velocity_1e5_m_per_s": 6.67, "resistivity_times_mean_free_path_1e-16_ohm_m2": 16.5, "lowest_plasma_frequency_eV": 4.43, "highest_plasma_frequency_eV": 5.13, "resistivity_times_mean_free_path_along_best_axis_1e-16_ohm_m2": 13.7, "resistivity_times_mean_free_path_along_worst_axis_1e-16_ohm_m2": 18.4}, "structure": {"cell": {"a": 4.103, "c": 5.009}, "sites": [["Ca", "1a", 0, 0, 0], ["Pd", "2e", 0, 0.5, 0.5], ["P", "2h", 0.5, 0.5, 0.2198]], "relaxed_in": "r²SCAN", "starting_structure": "a calculated one from the Alexandria database"}, "ground_state": {"method": "r²SCAN", "program": "dft", "energy_above_hull_meV_per_atom": 39, "magnetic_order": "none"}, "notes_on_the_results": {"notes": ["The plasma frequency is 4.43 eV in the ab plane and 5.13 along c, with a root mean square of 4.68. On their own k-mesh, these sums have 0.32 states per eV and atom at the Fermi level.", "The resistivity times λ is 18.4 × 10⁻¹⁶ Ω m² in the ab plane and 13.7 along c, with a harmonic mean of 16.5.", "The remaining notes are on the crystal's structure and ground state.", "The crystal lies 39 meV per atom above another structure of this formula, one from the Materials Project in space group I4/mmm."]}, "run_times": {"this_property": ["r²SCAN single point with band energies, 3 runs (5 atoms, 490 k-points): from 8 s (bands at 100 k-points) to 13 s (bands at 320 k-points) on 4 vCPUs (AMD EPYC), summing to 29 s.", "BoltzTraP2, band interpolation and Boltzmann transport, 2 runs (5 atoms, 4 bands): 10 s (100 irreducible k-points) and 10 s (225 irreducible k-points) on 4 vCPUs (AMD EPYC).", "Together these used 3.3 vCPU-minutes."]}}